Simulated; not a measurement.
{"formula": "Y3Te4", "space_group": "I4/mmm", "property": "Bader charges", "method": {"name": "r²SCAN+rVV10, with Bader's analysis of the density", "program": "our DFT code", "known_error": "In our tests on over 100 crystals, our DFT code's and VASP's mean charges of an element differed by 0.01 e in the median, and by about 0.3 e at most, in perchlorates, where our DFT code's match a calculation with all the electrons."}, "notes": ["Sites are numbered by element in the order of the structure's list, and are given only where an element's atoms differ by 0.05 e or more.", "A Bader charge is not an oxidation state: in a salt it's usually smaller, and in an alloy it also counts how the atoms share the space.", "Our own script averages the atoms' charges, and gives any maximum of the density on a bond between two like atoms of a non-metal or metalloid to those atoms.", "Electrons between the atoms, as in an electride, count as an atom's unless the density has a maximum there.", "The values leave out spin–orbit coupling."], "structure": {"cell": {"a": 6.125, "c": 12.078}, "sites": [["Y", "2a", 0, 0, 0], ["Y", "4d", 0, 0.5, 0.25], ["Te", "4c", 0, 0.5, 0], ["Te", "4e", 0, 0, 0.2565]], "relaxed_in": "r²SCAN+rVV10", "starting_structure": "a calculated one from the Alexandria database"}, "values": {"mean_charges_e": {"Y": 1.78, "Te": -1.33}, "charges_of_unlike_sites_e": {"Te1": -1.29, "Te2": -1.38}, "mean_basin_volumes_Å3": {"Y": 16.6, "Te": 44.2}}, "ground_state": {"method": "r²SCAN+rVV10", "program": "our DFT code", "energy_above_hull_meV_per_atom": 44, "magnetic_order": "none"}, "notes_on_the_results": {"notes": ["The remaining notes are on the crystal's structure and ground state.", "The crystal lies 44 meV per atom above another structure of this formula, one built by analogy with a form of Y₃Te₂Se₂, in space group C2/m."]}, "run_times": {"this_property": ["Our DFT code, r²SCAN+rVV10 single point with Bader charges (7 atoms, 392 k-points): 28 s on 4 vCPUs (Intel Xeon)."]}}